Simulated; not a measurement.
{"material": "amorphous Al₀.₅Hf₀.₅O₁.₂₇N₀.₃₂ on GaN", "family": "amorphous insulators on GaN and silicon carbide", "design": {"channel": "GaN", "host": "Al", "guest": "Hf", "share": 0.5, "nitrogen": 0.2}, "what": "one periodic stack of amorphous Al₀.₅Hf₀.₅O₁.₂₇N₀.₃₂ and GaN(0001), with two interfaces", "formula": "Al23Ga120Hf23H18N137O64", "method": "Quenched from the melt with the learned potential PET-MAD, and partly relaxed in r²SCAN with the channel's inner planes held. The barriers use this stack's line-up, HSE06 edges for the channel, and dielectric-dependent PBE0 edges for the vibrating glass. The channel is two mirrored halves, whose backs are capped with hydrogen and face each other across a gap.", "check_against_measurements": {"summary": "Barriers for holes were compared with 18 photoemission values from three groups, mostly of simple oxides on GaN. A change of insulator within one group's values was 0.63 eV off, against 1.03 eV for predicting no change, but among the metal oxides alone it was hardly better than predicting no change. Barriers for electrons failed the same check (1.6 eV off, no better than no change), and oxynitrides, the interface's own dipole and the other properties are unchecked.", "properties": {"barrier for holes": {"bar": "missed, with an error in a change of 0.63 eV, where 0.5 was allowed and predicting no change gives 1.03", "least_change_taken_as_resolved": "0.65 eV"}}, "failed": {"barrier for electrons": "an error in a change of 1.63 eV, against a bar of 0.50 and 1.60 for predicting no change"}}, "known_limit": "Against 12 measured cases on GaN and SiC, ten of this method's conduction edges were within about 0.8 eV, as often high as low. MgO's was about 3 eV too low, and that of an oxide of Al and Ti 1.5 eV too high. So a change in the barrier for electrons between insulators was no better than predicting none.", "caveats": ["By our own rule, a cell is partly crystallised if its cations' strongest Bragg peak is over half a perfect crystal's. Glassy ones have 0.15 to 0.4 of it, and some lie between.", "The hybrid's gaps of these glasses can miss those of real films by about 2 eV either way. Silica's is 9.9 eV against a measured 8.9 (Afanas'ev and Stesmans, 2000), and MgO's barriers on GaN are 2.3 eV for holes and 0.1 for electrons, against a measured 1.2 and 2.8 (Supardan and colleagues, 2019)."], "against_photoemission": "This very pair wasn't compared. In the check's Al₂O₃ on GaN, the insulator's conduction edge over the channel's valence edge is 0.13 eV above the median of 3 series of measurements (whose values span 0.8 eV), and the barrier for holes is within 0.1 eV of the median of 2 series of measurements (whose values span 0.8 eV). In the check's Al₀.₆₄Ti₀.₃₆O₁.₆₈ on GaN, the insulator's conduction edge over the channel's valence edge is 1.55 eV above one group's measured value, and the barrier for holes is 0.66 eV above one group's measured value. In the check's HfO₂ on GaN, the barrier for holes is 0.31 eV above the median of 2 series of measurements (whose values span 1.3 eV). Nitrogen moves the valence edge, and this design may miss by another amount.", "quench_ps": 13.8, "partly_crystallised": false, "strongest_bragg_peak_of_the_cations": 0.282, "barriers_ev": {"electrons": 1.455, "holes": 0.905}, "r2scan_gap_at_one_k_point_ev": 1.911, "largest_force_left_ev_angstrom": 0.073, "structure_from_learned_potential": {"lattice_angstrom": [[9.567, 5.524, 0.0], [-9.567, 5.524, 0.0], [0.0, 0.0, 44.87]], "sites_fractional": [["Ga", 0.9946, 0.4947, 0.63], ["Ga", 0.1607, 0.8246, 0.6239], ["Ga", 0.9923, 0.9935, 0.6233], ["Ga", 0.1646, 0.3302, 0.6255], ["Ga", 0.3305, 0.6593, 0.6218], ["Ga", 0.324, 0.16, 0.6248], ["Ga", 0.5, 0.4963, 0.6255], ["Ga", 0.6622, 0.8279, 0.6246], ["Ga", 0.4974, 0.9937, 0.6207], ["Ga", 0.662, 0.328, 0.6251], ["Ga", 0.8282, 0.6632, 0.628], ["Ga", 0.8251, 0.1611, 0.6263], ["N", 0.1591, 0.6569, 0.6109], ["N", 0.3274, 0.9956, 0.6106], ["N", 0.1606, 0.1624, 0.6106], ["N", 0.3324, 0.4914, 0.6104], ["N", 0.4967, 0.8264, 0.6092], ["N", 0.4939, 0.3263, 0.6119], ["N", 0.6626, 0.6619, 0.6106], ["N", 0.8276, 0.9972, 0.6106], ["N", 0.6621, 0.1648, 0.6096], ["N", 0.8311, 0.4962, 0.6129], ["N", 0.9951, 0.827, 0.6112], ["N", 0.9967, 0.3307, 0.6134], ["Ga", 0.1646, 0.6645, 0.5675], ["Ga", 0.3321, 0.9996, 0.5669], ["Ga", 0.166, 0.1665, 0.5672], ["Ga", 0.3336, 0.4982, 0.5671], ["Ga", 0.5002, 0.8321, 0.5663], ["Ga", 0.4995, 0.3327, 0.5677], ["Ga", 0.6665, 0.666, 0.5675], ["Ga", 0.8323, 0.0001, 0.5673], ["Ga", 0.6671, 0.1675, 0.5667], ["Ga", 0.8342, 0.5002, 0.5687], ["Ga", 0.9988, 0.8318, 0.5675], ["Ga", 0.9996, 0.3339, 0.5687], ["N", 0.0, 0.5, 0.5532], ["N", 0.1667, 0.8333, 0.5532], ["N", 0.0, 0.0, 0.5532], ["N", 0.1667, 0.3333, 0.5532], ["N", 0.3333, 0.6667, 0.5532], ["N", 0.3333, 0.1667, 0.5532], ["N", 0.5, 0.5, 0.5532], ["N", 0.6667, 0.8333, 0.5532], ["N", 0.5, 0.0, 0.5532], ["N", 0.6667, 0.3333, 0.5532], ["N", 0.8333, 0.6667, 0.5532], ["N", 0.8333, 0.1667, 0.5532], ["Ga", 0.0, 0.5, 0.5095], ["Ga", 0.1667, 0.8333, 0.5095], ["Ga", 0.0, 0.0, 0.5095], ["Ga", 0.1667, 0.3333, 0.5095], ["Ga", 0.3333, 0.6667, 0.5095], ["Ga", 0.3333, 0.1667, 0.5095], ["Ga", 0.5, 0.5, 0.5095], ["Ga", 0.6667, 0.8333, 0.5095], ["Ga", 0.5, 0.0, 0.5095], ["Ga", 0.6667, 0.3333, 0.5095], ["Ga", 0.8333, 0.6667, 0.5095], ["Ga", 0.8333, 0.1667, 0.5095], ["N", 0.1667, 0.6667, 0.4953], ["N", 0.3333, 1.0, 0.4953], ["N", 0.1667, 0.1667, 0.4953], ["N", 0.3333, 0.5, 0.4953], ["N", 0.5, 0.8333, 0.4953], ["N", 0.5, 0.3333, 0.4953], ["N", 0.6667, 0.6667, 0.4953], ["N", 0.8333, 1.0, 0.4953], ["N", 0.6667, 0.1667, 0.4953], ["N", 0.8333, 0.5, 0.4953], ["N", 0.0, 0.8333, 0.4953], ["N", 1.0, 0.3333, 0.4953], ["Ga", 0.1667, 0.6667, 0.4517], ["Ga", 0.3333, 1.0, 0.4517], ["Ga", 0.1667, 0.1667, 0.4517], ["Ga", 0.3333, 0.5, 0.4517], ["Ga", 0.5, 0.8333, 0.4517], ["Ga", 0.5, 0.3333, 0.4517], ["Ga", 0.6667, 0.6667, 0.4517], ["Ga", 0.8333, 1.0, 0.4517], ["Ga", 0.6667, 0.1667, 0.4517], ["Ga", 0.8333, 0.5, 0.4517], ["Ga", 0.0, 0.8333, 0.4517], ["Ga", 1.0, 0.3333, 0.4517], ["N", 0.0, 0.5, 0.4374], ["N", 0.1667, 0.8333, 0.4374], ["N", 0.0, 0.0, 0.4374], ["N", 0.1667, 0.3333, 0.4374], ["N", 0.3333, 0.6667, 0.4374], ["N", 0.3333, 0.1667, 0.4374], ["N", 0.5, 0.5, 0.4374], ["N", 0.6667, 0.8333, 0.4374], ["N", 0.5, 0.0, 0.4374], ["N", 0.6667, 0.3333, 0.4374], ["N", 0.8333, 0.6667, 0.4374], ["N", 0.8333, 0.1667, 0.4374], ["Ga", 0.0, 0.5, 0.3938], ["Ga", 0.1667, 0.8333, 0.3938], ["Ga", 0.0, 0.0, 0.3938], ["Ga", 0.1667, 0.3333, 0.3938], ["Ga", 0.3333, 0.6667, 0.3938], ["Ga", 0.3333, 0.1667, 0.3938], ["Ga", 0.5, 0.5, 0.3938], ["Ga", 0.6667, 0.8333, 0.3938], ["Ga", 0.5, 0.0, 0.3938], ["Ga", 0.6667, 0.3333, 0.3938], ["Ga", 0.8333, 0.6667, 0.3938], ["Ga", 0.8333, 0.1667, 0.3938], ["N", 0.1667, 0.6667, 0.3795], ["N", 0.3333, 1.0, 0.3795], ["N", 0.1667, 0.1667, 0.3795], ["N", 0.3333, 0.5, 0.3795], ["N", 0.5, 0.8333, 0.3795], ["N", 0.5, 0.3333, 0.3795], ["N", 0.6667, 0.6667, 0.3795], ["N", 0.8333, 1.0, 0.3795], ["N", 0.6667, 0.1667, 0.3795], ["N", 0.8333, 0.5, 0.3795], ["N", 0.0, 0.8333, 0.3795], ["N", 1.0, 0.3333, 0.3795], ["H", 0.3333, 1.0, 0.3568], ["H", 0.1667, 0.1667, 0.3568], ["H", 0.3333, 0.5, 0.3568], ["H", 0.5, 0.8333, 0.3568], ["H", 0.6667, 0.6667, 0.3568], ["H", 0.6667, 0.1667, 0.3568], ["H", 0.8333, 0.5, 0.3568], ["H", 0.0, 0.8333, 0.3568], ["H", 1.0, 0.3333, 0.3568], ["Ga", 0.0017, 0.5007, 0.0004], ["Ga", 0.1685, 0.8362, 0.9996], ["Ga", 0.0074, 0.0054, 0.0026], ["Ga", 0.1689, 0.3377, 0.0027], ["Ga", 0.3398, 0.6689, 0.998], ["Ga", 0.3386, 0.1779, 0.9992], ["Ga", 0.5049, 0.5083, 0.999], ["Ga", 0.6758, 0.842, 0.0021], ["Ga", 0.5011, 0.0008, 0.9994], ["Ga", 0.6665, 0.3396, 0.998], ["Ga", 0.8395, 0.6695, 0.9989], ["Ga", 0.8329, 0.1715, 0.9999], ["N", 0.1714, 0.6704, 0.0134], ["N", 0.3347, 0.0055, 0.0123], ["N", 0.1728, 0.1722, 0.0156], ["N", 0.3374, 0.5047, 0.0143], ["N", 0.5039, 0.8364, 0.0138], ["N", 0.504, 0.3405, 0.0141], ["N", 0.6744, 0.6729, 0.0144], ["N", 0.8416, 0.0105, 0.0149], ["N", 0.6661, 0.1712, 0.0134], ["N", 0.8344, 0.5017, 0.0141], ["N", 0.003, 0.8348, 0.0147], ["N", 0.999, 0.3347, 0.0153], ["Ga", 0.1675, 0.667, 0.0573], ["Ga", 0.3334, 0.0009, 0.0571], ["Ga", 0.1681, 0.1675, 0.0586], ["Ga", 0.3347, 0.5013, 0.0578], ["Ga", 0.4999, 0.8333, 0.0576], ["Ga", 0.5009, 0.3345, 0.0575], ["Ga", 0.6679, 0.6669, 0.0577], ["Ga", 0.8346, 0.0019, 0.0584], ["Ga", 0.6668, 0.1678, 0.0574], ["Ga", 0.8331, 0.5, 0.0575], ["Ga", 1.0, 0.8324, 0.0581], ["Ga", 0.9994, 0.3333, 0.0584], ["N", 0.0, 0.5, 0.0721], ["N", 0.1667, 0.8333, 0.0721], ["N", 0.0, 0.0, 0.0721], ["N", 0.1667, 0.3333, 0.0721], ["N", 0.3333, 0.6667, 0.0721], ["N", 0.3333, 0.1667, 0.0721], ["N", 0.5, 0.5, 0.0721], ["N", 0.6667, 0.8333, 0.0721], ["N", 0.5, 0.0, 0.0721], ["N", 0.6667, 0.3333, 0.0721], ["N", 0.8333, 0.6667, 0.0721], ["N", 0.8333, 0.1667, 0.0721], ["Ga", 0.0, 0.5, 0.1158], ["Ga", 0.1667, 0.8333, 0.1158], ["Ga", 0.0, 0.0, 0.1158], ["Ga", 0.1667, 0.3333, 0.1158], ["Ga", 0.3333, 0.6667, 0.1158], ["Ga", 0.3333, 0.1667, 0.1158], ["Ga", 0.5, 0.5, 0.1158], ["Ga", 0.6667, 0.8333, 0.1158], ["Ga", 0.5, 0.0, 0.1158], ["Ga", 0.6667, 0.3333, 0.1158], ["Ga", 0.8333, 0.6667, 0.1158], ["Ga", 0.8333, 0.1667, 0.1158], ["N", 0.1667, 0.6667, 0.13], ["N", 0.3333, 1.0, 0.13], ["N", 0.1667, 0.1667, 0.13], ["N", 0.3333, 0.5, 0.13], ["N", 0.5, 0.8333, 0.13], ["N", 0.5, 0.3333, 0.13], ["N", 0.6667, 0.6667, 0.13], ["N", 0.8333, 1.0, 0.13], ["N", 0.6667, 0.1667, 0.13], ["N", 0.8333, 0.5, 0.13], ["N", 0.0, 0.8333, 0.13], ["N", 1.0, 0.3333, 0.13], ["Ga", 0.1667, 0.6667, 0.1736], ["Ga", 0.3333, 1.0, 0.1736], ["Ga", 0.1667, 0.1667, 0.1736], ["Ga", 0.3333, 0.5, 0.1736], ["Ga", 0.5, 0.8333, 0.1736], ["Ga", 0.5, 0.3333, 0.1736], ["Ga", 0.6667, 0.6667, 0.1736], ["Ga", 0.8333, 1.0, 0.1736], ["Ga", 0.6667, 0.1667, 0.1736], ["Ga", 0.8333, 0.5, 0.1736], ["Ga", 0.0, 0.8333, 0.1736], ["Ga", 1.0, 0.3333, 0.1736], ["N", 0.0, 0.5, 0.1879], ["N", 0.1667, 0.8333, 0.1879], ["N", 0.0, 0.0, 0.1879], ["N", 0.1667, 0.3333, 0.1879], ["N", 0.3333, 0.6667, 0.1879], ["N", 0.3333, 0.1667, 0.1879], ["N", 0.5, 0.5, 0.1879], ["N", 0.6667, 0.8333, 0.1879], ["N", 0.5, 0.0, 0.1879], ["N", 0.6667, 0.3333, 0.1879], ["N", 0.8333, 0.6667, 0.1879], ["N", 0.8333, 0.1667, 0.1879], ["Ga", 0.0, 0.5, 0.2315], ["Ga", 0.1667, 0.8333, 0.2315], ["Ga", 0.0, 0.0, 0.2315], ["Ga", 0.1667, 0.3333, 0.2315], ["Ga", 0.3333, 0.6667, 0.2315], ["Ga", 0.3333, 0.1667, 0.2315], ["Ga", 0.5, 0.5, 0.2315], ["Ga", 0.6667, 0.8333, 0.2315], ["Ga", 0.5, 0.0, 0.2315], ["Ga", 0.6667, 0.3333, 0.2315], ["Ga", 0.8333, 0.6667, 0.2315], ["Ga", 0.8333, 0.1667, 0.2315], ["N", 0.1667, 0.6667, 0.2458], ["N", 0.3333, 1.0, 0.2458], ["N", 0.1667, 0.1667, 0.2458], ["N", 0.3333, 0.5, 0.2458], ["N", 0.5, 0.8333, 0.2458], ["N", 0.5, 0.3333, 0.2458], ["N", 0.6667, 0.6667, 0.2458], ["N", 0.8333, 1.0, 0.2458], ["N", 0.6667, 0.1667, 0.2458], ["N", 0.8333, 0.5, 0.2458], ["N", 0.0, 0.8333, 0.2458], ["N", 1.0, 0.3333, 0.2458], ["H", 0.3333, 1.0, 0.2685], ["H", 0.1667, 0.1667, 0.2685], ["H", 0.3333, 0.5, 0.2685], ["H", 0.5, 0.8333, 0.2685], ["H", 0.6667, 0.6667, 0.2685], ["H", 0.6667, 0.1667, 0.2685], ["H", 0.8333, 0.5, 0.2685], ["H", 0.0, 0.8333, 0.2685], ["H", 1.0, 0.3333, 0.2685], ["Al", 0.0062, 0.3264, 0.9427], ["Al", 0.7616, 0.3415, 0.8242], ["O", 0.07, 0.1134, 0.7179], ["O", 0.7155, 0.0895, 0.7687], ["O", 0.3107, 0.3522, 0.9088], ["N", 0.9832, 0.8145, 0.7214], ["O", 0.9917, 0.1747, 0.9195], ["O", 0.7981, 0.2969, 0.7173], ["O", 0.1493, 0.8191, 0.9561], ["O", 0.7002, 0.1597, 0.8361], ["Al", 0.2116, 0.4409, 0.7462], ["Hf", 0.4959, 0.3843, 0.9287], ["O", 0.6121, 0.8106, 0.9119], ["Hf", 0.6137, 0.1662, 0.9338], ["N", 0.3343, 0.3836, 0.7315], ["O", 0.3383, 0.6, 0.7655], ["Hf", 0.1673, 0.6607, 0.9382], ["N", 0.3325, 0.6722, 0.956], ["O", 0.652, 0.3321, 0.668], ["O", 0.51, 0.0062, 0.9582], ["O", 0.3017, 0.0377, 0.7281], ["Al", 0.1603, 0.7742, 0.7891], ["N", 0.0761, 0.0418, 0.8368], ["N", 0.1254, 0.9212, 0.79], ["O", 0.8457, 0.0467, 0.8194], ["O", 0.2801, 0.1213, 0.6672], ["O", 0.8206, 0.982, 0.8773], ["Hf", 0.3379, 0.9867, 0.686], ["O", 0.0541, 0.5941, 0.7896], ["O", 0.0507, 0.0047, 0.9624], ["N", 0.9129, 0.4809, 0.8461], ["Al", 0.7752, 0.111, 0.8665], ["O", 0.0173, 0.5159, 0.6728], ["O", 0.3395, 0.8158, 0.7042], ["O", 0.3738, 0.2158, 0.8532], ["O", 0.5499, 0.0785, 0.7098], ["O", 0.3155, 0.7856, 0.9052], ["Al", 0.0145, 0.8521, 0.941], ["O", 0.9194, 0.5249, 0.7417], ["N", 0.1604, 0.0322, 0.903], ["Hf", 0.8842, 0.1198, 0.7438], ["Hf", 0.5664, 0.8899, 0.6961], ["O", 0.9885, 0.7466, 0.8866], ["O", 0.3234, 0.9684, 0.8583], ["O", 0.4462, 0.0345, 0.7983], ["O", 0.5029, 0.4795, 0.6685], ["Hf", 0.6971, 0.694, 0.9377], ["O", 0.79, 0.165, 0.6653], ["O", 0.9557, 0.0175, 0.7687], ["Al", 0.331, 0.0979, 0.8843], ["O", 0.2734, 0.8227, 0.7593], ["O", 0.5111, 0.8645, 0.7471], ["N", 0.7982, 0.6626, 0.6687], ["Hf", 0.557, 0.6917, 0.7552], ["N", 0.8619, 0.672, 0.9549], ["O", 0.8846, 0.8752, 0.9187], ["Hf", 0.8207, 0.5801, 0.8716], ["N", 0.5053, 0.5515, 0.8374], ["Hf", 0.673, 0.5882, 0.811], ["Al", 0.3835, 0.3632, 0.8354], ["Al", 0.2503, 0.4535, 0.8856], ["O", 0.3165, 0.6279, 0.662], ["O", 0.7028, 0.1053, 0.902], ["Al", 0.1364, 0.1466, 0.6813], ["O", 0.2275, 0.3508, 0.8516], ["O", 0.4017, 0.6213, 0.889], ["O", 0.1373, 0.3138, 0.9625], ["Al", 0.8444, 0.6554, 0.7408], ["Hf", 0.9231, 0.896, 0.8058], ["N", 0.8052, 0.7452, 0.8435], ["Hf", 0.6482, 0.982, 0.8065], ["Hf", 0.3488, 0.4897, 0.6922], ["O", 0.8229, 0.18, 0.9562], ["O", 0.7659, 0.9829, 0.7127], ["Hf", 0.458, 0.0265, 0.7535], ["O", 0.9899, 0.9998, 0.6647], ["N", 0.666, 0.3531, 0.954], ["Al", 0.7227, 0.3648, 0.7452], ["Al", 0.1968, 0.6615, 0.6821], ["O", 0.0433, 0.3763, 0.8083], ["O", 0.4807, 0.1921, 0.9074], ["Hf", 0.8405, 0.8349, 0.6925], ["Al", 0.6914, 0.2113, 0.6867], ["Al", 0.6659, 0.494, 0.6838], ["O", 0.3482, 0.2248, 0.9581], ["O", 0.4922, 0.9825, 0.6615], ["Al", 0.0843, 0.5501, 0.8264], ["O", 0.1854, 0.8116, 0.6648], ["N", 0.5303, 0.536, 0.9574], ["Al", 0.4342, 0.7317, 0.922], ["O", 0.3463, 0.2644, 0.7983], ["N", 0.9941, 0.484, 0.9579], ["Hf", 0.1033, 0.9797, 0.7441], ["O", 0.5527, 0.517, 0.7733], ["O", 0.7838, 0.3564, 0.7842], ["N", 0.1906, 0.5518, 0.7156], ["O", 0.1732, 0.5567, 0.8611], ["Hf", 0.0404, 0.2199, 0.8329], ["O", 0.4795, 0.6839, 0.7114], ["O", 0.6968, 0.4865, 0.7225], ["O", 0.1066, 0.448, 0.9099], ["Hf", 0.1694, 0.1751, 0.9343], ["Al", 0.4335, 0.3427, 0.7608], ["Hf", 0.6016, 0.7002, 0.8679], ["Al", 0.9868, 0.446, 0.7144], ["Hf", 0.2889, 0.0646, 0.8192], ["O", 0.218, 0.7456, 0.8243], ["Al", 0.9642, 0.4276, 0.7747], ["O", 0.5342, 0.2539, 0.7538], ["O", 0.6628, 0.8342, 0.6656], ["O", 0.6659, 0.4279, 0.8318], ["Hf", 0.3359, 0.7877, 0.8603], ["Hf", 0.9822, 0.9247, 0.8764], ["O", 0.7213, 0.7252, 0.73], ["Al", 0.9885, 0.4391, 0.8795], ["O", 0.7222, 0.8703, 0.9619], ["O", 0.5327, 0.8504, 0.8461], ["N", 0.0173, 0.3346, 0.7478], ["O", 0.8422, 0.6987, 0.7811], ["Al", 0.3212, 0.7161, 0.7385], ["O", 0.9474, 0.2631, 0.866], ["O", 0.6625, 0.8089, 0.792], ["N", 0.6505, 0.5681, 0.8984], ["Al", 0.8427, 0.4969, 0.9436], ["O", 0.1875, 0.3165, 0.6673], ["O", 0.8675, 0.4663, 0.9043], ["Hf", 0.7986, 0.0069, 0.9258]]}, "structure_after_r2scan": {"lattice_angstrom": [[9.567, 5.524, 0.0], [-9.567, 5.524, 0.0], [0.0, 0.0, 44.87]], "sites_fractional": [["Ga", 0.9949, 0.4954, 0.6302], ["Ga", 0.1611, 0.8252, 0.6242], ["Ga", 0.9921, 0.994, 0.6236], ["Ga", 0.1643, 0.3305, 0.6258], ["Ga", 0.3303, 0.6598, 0.6222], ["Ga", 0.3236, 0.1601, 0.6251], ["Ga", 0.4996, 0.4967, 0.6259], ["Ga", 0.6619, 0.8282, 0.6248], ["Ga", 0.4974, 0.9947, 0.6211], ["Ga", 0.6621, 0.3287, 0.6254], ["Ga", 0.828, 0.6639, 0.6286], ["Ga", 0.8252, 0.1618, 0.6266], ["N", 0.1594, 0.6576, 0.6109], ["N", 0.3274, 0.9962, 0.6106], ["N", 0.1605, 0.1627, 0.6108], ["N", 0.3323, 0.492, 0.6106], ["N", 0.4965, 0.8272, 0.6094], ["N", 0.4937, 0.3268, 0.6121], ["N", 0.6622, 0.6621, 0.6108], ["N", 0.8274, 0.9975, 0.6108], ["N", 0.6624, 0.1656, 0.6098], ["N", 0.8311, 0.4968, 0.6131], ["N", 0.9953, 0.8277, 0.6115], ["N", 0.9968, 0.3312, 0.6134], ["Ga", 0.1645, 0.6646, 0.5676], ["Ga", 0.3321, 0.9997, 0.5671], ["Ga", 0.1659, 0.1666, 0.5673], ["Ga", 0.3337, 0.4983, 0.5673], ["Ga", 0.5003, 0.8323, 0.5665], ["Ga", 0.4994, 0.3327, 0.5679], ["Ga", 0.6665, 0.6661, 0.5677], ["Ga", 0.8322, 0.0002, 0.5675], ["Ga", 0.6672, 0.1677, 0.567], ["Ga", 0.8342, 0.5004, 0.5688], ["Ga", 0.9986, 0.8318, 0.5678], ["Ga", 0.9995, 0.3339, 0.5688], ["N", 0.0, 0.5, 0.5532], ["N", 0.1667, 0.8333, 0.5532], ["N", 0.0, 0.0, 0.5532], ["N", 0.1667, 0.3333, 0.5532], ["N", 0.3333, 0.6667, 0.5532], ["N", 0.3333, 0.1667, 0.5532], ["N", 0.5, 0.5, 0.5532], ["N", 0.6667, 0.8333, 0.5532], ["N", 0.5, 0.0, 0.5532], ["N", 0.6667, 0.3333, 0.5532], ["N", 0.8333, 0.6667, 0.5532], ["N", 0.8333, 0.1667, 0.5532], ["Ga", 0.0, 0.5, 0.5095], ["Ga", 0.1667, 0.8333, 0.5095], ["Ga", 0.0, 0.0, 0.5095], ["Ga", 0.1667, 0.3333, 0.5095], ["Ga", 0.3333, 0.6667, 0.5095], ["Ga", 0.3333, 0.1667, 0.5095], ["Ga", 0.5, 0.5, 0.5095], ["Ga", 0.6667, 0.8333, 0.5095], ["Ga", 0.5, 0.0, 0.5095], ["Ga", 0.6667, 0.3333, 0.5095], ["Ga", 0.8333, 0.6667, 0.5095], ["Ga", 0.8333, 0.1667, 0.5095], ["N", 0.1667, 0.6667, 0.4953], ["N", 0.3333, 1.0, 0.4953], ["N", 0.1667, 0.1667, 0.4953], ["N", 0.3333, 0.5, 0.4953], ["N", 0.5, 0.8333, 0.4953], ["N", 0.5, 0.3333, 0.4953], ["N", 0.6667, 0.6667, 0.4953], ["N", 0.8333, 1.0, 0.4953], ["N", 0.6667, 0.1667, 0.4953], ["N", 0.8333, 0.5, 0.4953], ["N", 0.0, 0.8333, 0.4953], ["N", 1.0, 0.3333, 0.4953], ["Ga", 0.1667, 0.6667, 0.4517], ["Ga", 0.3333, 1.0, 0.4517], ["Ga", 0.1667, 0.1667, 0.4517], ["Ga", 0.3333, 0.5, 0.4517], ["Ga", 0.5, 0.8333, 0.4517], ["Ga", 0.5, 0.3333, 0.4517], ["Ga", 0.6667, 0.6667, 0.4517], ["Ga", 0.8333, 1.0, 0.4517], ["Ga", 0.6667, 0.1667, 0.4517], ["Ga", 0.8333, 0.5, 0.4517], ["Ga", 0.0, 0.8333, 0.4517], ["Ga", 1.0, 0.3333, 0.4517], ["N", 0.0, 0.5, 0.4374], ["N", 0.1667, 0.8333, 0.4374], ["N", 0.0, 0.0, 0.4374], ["N", 0.1667, 0.3333, 0.4374], ["N", 0.3333, 0.6667, 0.4374], ["N", 0.3333, 0.1667, 0.4374], ["N", 0.5, 0.5, 0.4374], ["N", 0.6667, 0.8333, 0.4374], ["N", 0.5, 0.0, 0.4374], ["N", 0.6667, 0.3333, 0.4374], ["N", 0.8333, 0.6667, 0.4374], ["N", 0.8333, 0.1667, 0.4374], ["Ga", 0.0, 0.5, 0.3938], ["Ga", 0.1667, 0.8333, 0.3938], ["Ga", 0.0, 0.0, 0.3938], ["Ga", 0.1667, 0.3333, 0.3938], ["Ga", 0.3333, 0.6667, 0.3938], ["Ga", 0.3333, 0.1667, 0.3938], ["Ga", 0.5, 0.5, 0.3938], ["Ga", 0.6667, 0.8333, 0.3938], ["Ga", 0.5, 0.0, 0.3938], ["Ga", 0.6667, 0.3333, 0.3938], ["Ga", 0.8333, 0.6667, 0.3938], ["Ga", 0.8333, 0.1667, 0.3938], ["N", 0.1667, 0.6667, 0.3795], ["N", 0.3333, 1.0, 0.3795], ["N", 0.1667, 0.1667, 0.3795], ["N", 0.3333, 0.5, 0.3795], ["N", 0.5, 0.8333, 0.3795], ["N", 0.5, 0.3333, 0.3795], ["N", 0.6667, 0.6667, 0.3795], ["N", 0.8333, 1.0, 0.3795], ["N", 0.6667, 0.1667, 0.3795], ["N", 0.8333, 0.5, 0.3795], ["N", 0.0, 0.8333, 0.3795], ["N", 1.0, 0.3333, 0.3795], ["H", 0.3333, 1.0, 0.3568], ["H", 0.1667, 0.1667, 0.3568], ["H", 0.3333, 0.5, 0.3568], ["H", 0.5, 0.8333, 0.3568], ["H", 0.6667, 0.6667, 0.3568], ["H", 0.6667, 0.1667, 0.3568], ["H", 0.8333, 0.5, 0.3568], ["H", 0.0, 0.8333, 0.3568], ["H", 1.0, 0.3333, 0.3568], ["Ga", 0.003, 0.5005, 0.0003], ["Ga", 0.1696, 0.8365, 0.9996], ["Ga", 0.0085, 0.0053, 0.0026], ["Ga", 0.1698, 0.3373, 0.0027], ["Ga", 0.3404, 0.669, 0.9979], ["Ga", 0.3397, 0.1782, 0.9992], ["Ga", 0.5063, 0.508, 0.9987], ["Ga", 0.6771, 0.8424, 0.0017], ["Ga", 0.5028, 0.0019, 0.9993], ["Ga", 0.6676, 0.3394, 0.9978], ["Ga", 0.8418, 0.6699, 0.9987], ["Ga", 0.8343, 0.1719, 0.9996], ["N", 0.1726, 0.6709, 0.0135], ["N", 0.3361, 0.0058, 0.0123], ["N", 0.174, 0.1723, 0.0157], ["N", 0.3387, 0.5047, 0.0142], ["N", 0.5053, 0.837, 0.0137], ["N", 0.5055, 0.3407, 0.0142], ["N", 0.676, 0.6737, 0.0142], ["N", 0.8428, 0.0109, 0.0148], ["N", 0.6679, 0.1715, 0.0134], ["N", 0.8357, 0.5019, 0.014], ["N", 0.0046, 0.8352, 0.0149], ["N", 0.0002, 0.3347, 0.0153], ["Ga", 0.1676, 0.6671, 0.0572], ["Ga", 0.3335, 0.001, 0.057], ["Ga", 0.1683, 0.1676, 0.0585], ["Ga", 0.3349, 0.5013, 0.0576], ["Ga", 0.5001, 0.8334, 0.0574], ["Ga", 0.5012, 0.3346, 0.0574], ["Ga", 0.6682, 0.6671, 0.0575], ["Ga", 0.8347, 0.0021, 0.0582], ["Ga", 0.667, 0.168, 0.0572], ["Ga", 0.833, 0.5, 0.0574], ["Ga", 1.0, 0.8324, 0.058], ["Ga", 0.9993, 0.3332, 0.0583], ["N", 0.0, 0.5, 0.0721], ["N", 0.1667, 0.8333, 0.0721], ["N", 0.0, 0.0, 0.0721], ["N", 0.1667, 0.3333, 0.0721], ["N", 0.3333, 0.6667, 0.0721], ["N", 0.3333, 0.1667, 0.0721], ["N", 0.5, 0.5, 0.0721], ["N", 0.6667, 0.8333, 0.0721], ["N", 0.5, 0.0, 0.0721], ["N", 0.6667, 0.3333, 0.0721], ["N", 0.8333, 0.6667, 0.0721], ["N", 0.8333, 0.1667, 0.0721], ["Ga", 0.0, 0.5, 0.1158], ["Ga", 0.1667, 0.8333, 0.1158], ["Ga", 0.0, 0.0, 0.1158], ["Ga", 0.1667, 0.3333, 0.1158], ["Ga", 0.3333, 0.6667, 0.1158], ["Ga", 0.3333, 0.1667, 0.1158], ["Ga", 0.5, 0.5, 0.1158], ["Ga", 0.6667, 0.8333, 0.1158], ["Ga", 0.5, 0.0, 0.1158], ["Ga", 0.6667, 0.3333, 0.1158], ["Ga", 0.8333, 0.6667, 0.1158], ["Ga", 0.8333, 0.1667, 0.1158], ["N", 0.1667, 0.6667, 0.13], ["N", 0.3333, 1.0, 0.13], ["N", 0.1667, 0.1667, 0.13], ["N", 0.3333, 0.5, 0.13], ["N", 0.5, 0.8333, 0.13], ["N", 0.5, 0.3333, 0.13], ["N", 0.6667, 0.6667, 0.13], ["N", 0.8333, 1.0, 0.13], ["N", 0.6667, 0.1667, 0.13], ["N", 0.8333, 0.5, 0.13], ["N", 0.0, 0.8333, 0.13], ["N", 1.0, 0.3333, 0.13], ["Ga", 0.1667, 0.6667, 0.1736], ["Ga", 0.3333, 1.0, 0.1736], ["Ga", 0.1667, 0.1667, 0.1736], ["Ga", 0.3333, 0.5, 0.1736], ["Ga", 0.5, 0.8333, 0.1736], ["Ga", 0.5, 0.3333, 0.1736], ["Ga", 0.6667, 0.6667, 0.1736], ["Ga", 0.8333, 1.0, 0.1736], ["Ga", 0.6667, 0.1667, 0.1736], ["Ga", 0.8333, 0.5, 0.1736], ["Ga", 0.0, 0.8333, 0.1736], ["Ga", 1.0, 0.3333, 0.1736], ["N", 0.0, 0.5, 0.1879], ["N", 0.1667, 0.8333, 0.1879], ["N", 0.0, 0.0, 0.1879], ["N", 0.1667, 0.3333, 0.1879], ["N", 0.3333, 0.6667, 0.1879], ["N", 0.3333, 0.1667, 0.1879], ["N", 0.5, 0.5, 0.1879], ["N", 0.6667, 0.8333, 0.1879], ["N", 0.5, 0.0, 0.1879], ["N", 0.6667, 0.3333, 0.1879], ["N", 0.8333, 0.6667, 0.1879], ["N", 0.8333, 0.1667, 0.1879], ["Ga", 0.0, 0.5, 0.2315], ["Ga", 0.1667, 0.8333, 0.2315], ["Ga", 0.0, 0.0, 0.2315], ["Ga", 0.1667, 0.3333, 0.2315], ["Ga", 0.3333, 0.6667, 0.2315], ["Ga", 0.3333, 0.1667, 0.2315], ["Ga", 0.5, 0.5, 0.2315], ["Ga", 0.6667, 0.8333, 0.2315], ["Ga", 0.5, 0.0, 0.2315], ["Ga", 0.6667, 0.3333, 0.2315], ["Ga", 0.8333, 0.6667, 0.2315], ["Ga", 0.8333, 0.1667, 0.2315], ["N", 0.1667, 0.6667, 0.2458], ["N", 0.3333, 1.0, 0.2458], ["N", 0.1667, 0.1667, 0.2458], ["N", 0.3333, 0.5, 0.2458], ["N", 0.5, 0.8333, 0.2458], ["N", 0.5, 0.3333, 0.2458], ["N", 0.6667, 0.6667, 0.2458], ["N", 0.8333, 1.0, 0.2458], ["N", 0.6667, 0.1667, 0.2458], ["N", 0.8333, 0.5, 0.2458], ["N", 0.0, 0.8333, 0.2458], ["N", 1.0, 0.3333, 0.2458], ["H", 0.3333, 1.0, 0.2685], ["H", 0.1667, 0.1667, 0.2685], ["H", 0.3333, 0.5, 0.2685], ["H", 0.5, 0.8333, 0.2685], ["H", 0.6667, 0.6667, 0.2685], ["H", 0.6667, 0.1667, 0.2685], ["H", 0.8333, 0.5, 0.2685], ["H", 0.0, 0.8333, 0.2685], ["H", 1.0, 0.3333, 0.2685], ["Al", 0.0076, 0.3247, 0.9423], ["Al", 0.7588, 0.338, 0.8244], ["O", 0.0673, 0.1146, 0.7181], ["O", 0.722, 0.0919, 0.7692], ["O", 0.3113, 0.348, 0.9087], ["N", 0.9829, 0.8181, 0.7225], ["O", 0.9937, 0.1719, 0.9196], ["O", 0.7966, 0.2974, 0.7175], ["O", 0.1518, 0.817, 0.9565], ["O", 0.6961, 0.159, 0.8364], ["Al", 0.2111, 0.4434, 0.7467], ["Hf", 0.499, 0.384, 0.9282], ["O", 0.6119, 0.8071, 0.9122], ["Hf", 0.6187, 0.167, 0.9329], ["N", 0.332, 0.384, 0.7316], ["O", 0.3394, 0.6016, 0.7656], ["Hf", 0.1684, 0.66, 0.9375], ["N", 0.3322, 0.6709, 0.956], ["O", 0.652, 0.3329, 0.6681], ["O", 0.5154, 0.0112, 0.9582], ["O", 0.3, 0.0384, 0.7284], ["Al", 0.1572, 0.7725, 0.7887], ["N", 0.0745, 0.0379, 0.837], ["N", 0.1225, 0.9198, 0.7899], ["O", 0.8397, 0.0477, 0.8225], ["O", 0.2782, 0.1213, 0.6673], ["O", 0.818, 0.9733, 0.8777], ["Hf", 0.3386, 0.9886, 0.6867], ["O", 0.0488, 0.5932, 0.7898], ["O", 0.0533, 0.0043, 0.9628], ["N", 0.9109, 0.4761, 0.8462], ["Al", 0.7779, 0.1038, 0.8647], ["O", 0.0182, 0.5171, 0.6728], ["O", 0.3402, 0.8181, 0.7044], ["O", 0.3697, 0.2121, 0.8538], ["O", 0.5493, 0.0799, 0.7101], ["O", 0.3163, 0.7816, 0.9048], ["Al", 0.0221, 0.8566, 0.9402], ["O", 0.9169, 0.5262, 0.7417], ["N", 0.1595, 0.0227, 0.9047], ["Hf", 0.8866, 0.1225, 0.7436], ["Hf", 0.5662, 0.891, 0.6963], ["O", 0.9891, 0.7419, 0.8861], ["O", 0.3215, 0.9652, 0.8586], ["O", 0.4478, 0.0306, 0.7986], ["O", 0.5025, 0.4805, 0.6688], ["Hf", 0.7009, 0.6932, 0.9376], ["O", 0.7921, 0.1666, 0.6658], ["O", 0.9603, 0.0288, 0.7705], ["Al", 0.3299, 0.0937, 0.8848], ["O", 0.2717, 0.8217, 0.7592], ["O", 0.5111, 0.8669, 0.7476], ["N", 0.7996, 0.6629, 0.6694], ["Hf", 0.5589, 0.6945, 0.7559], ["N", 0.8671, 0.6728, 0.9551], ["O", 0.887, 0.8739, 0.9189], ["Hf", 0.82, 0.5758, 0.8714], ["N", 0.5055, 0.551, 0.8376], ["Hf", 0.6709, 0.5822, 0.8114], ["Al", 0.3833, 0.3611, 0.8357], ["Al", 0.2507, 0.4494, 0.8856], ["O", 0.3177, 0.6307, 0.6624], ["O", 0.7077, 0.1051, 0.901], ["Al", 0.1351, 0.1474, 0.6816], ["O", 0.2272, 0.3494, 0.8516], ["O", 0.4024, 0.6159, 0.8891], ["O", 0.1375, 0.3118, 0.9627], ["Al", 0.8436, 0.6554, 0.7412], ["Hf", 0.9189, 0.8938, 0.8058], ["N", 0.8032, 0.7403, 0.8437], ["Hf", 0.6447, 0.985, 0.8064], ["Hf", 0.3487, 0.4912, 0.6927], ["O", 0.8251, 0.1797, 0.9561], ["O", 0.7635, 0.9805, 0.7132], ["Hf", 0.4548, 0.0254, 0.7539], ["O", 0.9886, 0.0004, 0.665], ["N", 0.6689, 0.3519, 0.954], ["Al", 0.7202, 0.3644, 0.7453], ["Al", 0.1967, 0.6632, 0.6824], ["O", 0.0446, 0.3774, 0.808], ["O", 0.4807, 0.1892, 0.9075], ["Hf", 0.8402, 0.8357, 0.6931], ["Al", 0.6912, 0.2116, 0.6868], ["Al", 0.6653, 0.4942, 0.6842], ["O", 0.3496, 0.2253, 0.9585], ["O", 0.4948, 0.9885, 0.6618], ["Al", 0.0835, 0.5502, 0.8263], ["O", 0.1868, 0.8133, 0.6649], ["N", 0.5334, 0.535, 0.9574], ["Al", 0.4342, 0.7265, 0.9215], ["O", 0.3445, 0.2629, 0.7986], ["N", 0.9969, 0.4831, 0.958], ["Hf", 0.1034, 0.9832, 0.745], ["O", 0.5504, 0.5169, 0.7736], ["O", 0.7815, 0.3562, 0.7843], ["N", 0.1901, 0.5541, 0.716], ["O", 0.1725, 0.5567, 0.8611], ["Hf", 0.0422, 0.22, 0.8318], ["O", 0.4787, 0.6857, 0.712], ["O", 0.6927, 0.4855, 0.7229], ["O", 0.1076, 0.4438, 0.9096], ["Hf", 0.1716, 0.1746, 0.9345], ["Al", 0.4317, 0.3433, 0.761], ["Hf", 0.6034, 0.7033, 0.8675], ["Al", 0.9864, 0.4474, 0.7149], ["Hf", 0.2843, 0.0612, 0.82], ["O", 0.2174, 0.7453, 0.8239], ["Al", 0.9622, 0.4269, 0.775], ["O", 0.5321, 0.254, 0.7543], ["O", 0.6608, 0.8337, 0.6657], ["O", 0.662, 0.4224, 0.8325], ["Hf", 0.335, 0.7847, 0.8599], ["Hf", 0.9822, 0.92, 0.8765], ["O", 0.7208, 0.7247, 0.7301], ["Al", 0.9885, 0.4348, 0.8792], ["O", 0.7251, 0.8703, 0.9618], ["O", 0.5332, 0.8494, 0.8466], ["N", 0.0168, 0.3372, 0.7478], ["O", 0.8389, 0.6981, 0.7813], ["Al", 0.3229, 0.7174, 0.7385], ["O", 0.9491, 0.2592, 0.8654], ["O", 0.6655, 0.8138, 0.7921], ["N", 0.6512, 0.5648, 0.8991], ["Al", 0.8457, 0.4967, 0.9434], ["O", 0.1868, 0.3173, 0.6675], ["O", 0.8699, 0.4637, 0.9044], ["Hf", 0.7996, 0.0055, 0.9253]]}, "definitions": "The barrier for holes is the channel's valence edge less the insulator's, and that for electrons is the insulator's conduction edge less the channel's. By our own rule, the glass's valence edge passes over one filled level for every 20 anions, which in oxides usually puts it 0.2 to 0.7 eV under the highest, and with nitrogen can put it further. Its conduction edge passes over up to as many empty levels that are spread over fewer than ten atoms.", "run_times": ["r²SCAN and HSE06 on the channel's crystal (4 atoms): 11 s on 16 vCPUs (Intel Xeon).", "melt, quench and vibrations of the glass with PET-MAD, 6 runs (114 atoms): 3,104 to 4,281 s each on 4 vCPUs (AMD EPYC).", "r²SCAN relaxation of the glass in the DFT code, 6 runs (114 atoms): 205 to 747 s each on 16 vCPUs (Intel Xeon).", "levels of the glass in the DFT code, once with HSE06 and twice with dielectric-dependent PBE0, 6 runs (114 atoms): 409 to 640 s each on 16 vCPUs (AMD EPYC).", "melt and quench of the insulator on the channel with PET-MAD, 10 runs (295 atoms): 1,463 to 2,541 s each on 16 vCPUs (AMD EPYC).", "r²SCAN relaxation of the stack in the DFT code, 10 runs (385 atoms): 346 to 1,913 s each on 16 vCPUs (AMD EPYC, Intel Xeon)."]}